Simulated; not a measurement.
{"formula": "SrGa2S4", "space_group": "Cccm", "property": "pair of antisites", "of": {"defect": "Ga and Sr on each other's sites", "ends_as": "another defect, in which an exchanged atom lies far from the site that it was given", "charge": 0}, "method": {"name": "r²SCAN supercell, relaxed in a fixed cell", "program": "dft", "known_error": "It wasn't checked against measurement; in our tests larger cells changed it by up to 0.52 eV, and may change it by more where the two atoms aren't neighbours or leave their sites."}, "notes": ["Two nearby atoms of unlike elements, from among Ga and Sr, were exchanged in a supercell of 70 atoms that repeats every 10.5 Å, and all atoms were relaxed in the fixed cell.", "Only the neutral defect was calculated, though in a crystal with a gap a charged one may cost less.", "The remaining notes are on the crystal's structure and ground state.", "A real form can lie above another if it is made at high pressure or temperature. DFT can also misrank two forms, as r²SCAN puts rutile above anatase, and hcp Co above bcc.", "The gap in r²SCAN is typically 20 to 30% too narrow, by our tests."], "caution": "Some of these results are doubtful; see the notes after them.", "structure": {"cell": {"a": 6.023, "b": 10.508, "c": 10.562}, "sites": [["Sr", "4a", 0, 0, 0.25], ["Ga", "8l", 0.0012, 0.2629, 0], ["S", "8k", 0.25, 0.25, 0.1636], ["S", "8l", 0.2318, 0.9133, 0]], "relaxed_in": "r²SCAN", "starting_structure": "a calculated one from the Materials Project"}, "values": {"energy_to_exchange_two_nearby_atoms_eV": 4.54}, "ground_state": {"method": "r²SCAN", "program": "dft", "energy_above_hull_meV_per_atom": 14, "magnetic_order": "none"}, "notes_on_the_results": {"notes": ["The cheapest pair that stays exchanged is Ga–Sr (4.71 Å), whose exchange takes 4.54 eV.", "The exchanged Ga ends 1.8 Å from the site that it was given, so the energy is that of what the swap turns into, and not of a plain pair of antisites. The distances that shorten by 0.4 Å or more, to under 3.6 Å, are 2 Ga–S from 3.16 to 2.26 Å, 1 S–Sr from 3.76 to 3.02 Å, 2 Ga–S from 3.12 to 2.39 Å, 1 S–Sr from 3.86 to 3.42 Å, 1 Ga–Ga from 3.82 to 3.06 Å, 1 Ga–Ga from 3.82 to 3.19 Å and 1 more, which may include new bonds. In all, 1 Ga, 1 Sr and 4 S move by 0.6 to 1.8 Å.", "The crystal's gap in r²SCAN is 3.14 eV, and the swap leaves 2.0 empty states in it, about 2.2 eV above the valence band. Its filled levels lie up to about 0.2 eV above the valence band.", "A learned potential (PET-OMat) gave DFT its first guess. It also pushed the atoms around this pair to look for other minima, and the lowest that it reached in that way led DFT to the same energy as another starting structure. Ga–Sr (3.82 Å) doesn't count, since on relaxing one of the two atoms goes back to its own site. But the exchange of Ga–Sr (3.82 Å) then leaves another defect, with an atom of Sr 3.0 Å from the nearest Sr site. That takes only about 2.2 eV, on the relaxation's k-points and with no further check, so the crystal may disorder more easily than its swap suggests.", "The remaining notes are on the crystal's structure and ground state.", "The crystal lies 14 meV per atom above another structure of this formula, one from the Materials Project in space group Fddd."]}, "run_times": {"this_property": ["The learned potential PET-OMat, relaxations of a supercell with an antisite pair, 2 runs (70 atoms, 1 defect position): 46 to 71 s each on 16 vCPUs (AMD EPYC).", "r²SCAN relaxation in a fixed cell, 4 runs (70 atoms, 6 k-points): from 32 s (5 steps) to 2.2 min (27 steps) on 16 vCPUs (AMD EPYC), summing to 4.4 min.", "r²SCAN single point, 7 runs (70 atoms): from 36 s (6 k-points, spin-polarised) to 46 s (15 k-points) on 16 vCPUs (AMD EPYC), summing to 4.9 min.", "r²SCAN single point, 2 runs (14 atoms): 9 s (30 k-points) and 11 s (75 k-points) on 4 vCPUs (AMD EPYC).", "Together these used 3.0 vCPU-hours.", "Its runs, timed or not, include those on the perfect crystal."]}}